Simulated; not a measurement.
{"formula": "Li3LaBi2", "space_group": "P-3m1", "property": "lattice thermal conductivity", "of": {"temperature_K": 600}, "method": {"name": "the phonons' Boltzmann equation with three-phonon, four-phonon and isotope scattering, and wave-like tunnelling between branches, on forces from r²SCAN", "program": "The DFT code, phono3py 4.13 and FourPhonon 1.3, with our own scripts for the force constants", "known_error": "In our test of r²SCAN near 300 K on 7 crystals with such strongly damped phonons, it was typically a factor of 1.4 from the measured value, and mostly too low."}, "notes": ["The conductivity is a mean over directions, for the perfect lattice as it is at 0 K, whether or not that survives to this temperature.", "The force constants were fitted to the forces in 124 randomly displaced supercells, with Born charges found by perturbation theory with r²SCAN.", "The strongest bonds set the cubic forces' share, which says little of a loosely held atom.", "The carriers' medians are weighted by the heat that each mode carries, and that of the free path needn't be the product of the other two. These medians follow whichever modes still carry the heat, so more scattering can raise them.", "Branches are counted from the lowest at each wavevector.", "The phonons' mesh has 2,025 wavevectors, and a listed mode's share of the heat is that of all its equivalent wavevectors together. The modes nearest Γ also stand for the longer waves that the mesh misses, so their shares, and those of the lowest frequencies, depend on the mesh. The four-phonon rates are sampled at random, so the lifetime and share of a mode that is scattered mostly that way can be far off.", "Tunnelling between branches is in the conductivity, and is left out of the shares of the heat and of the medians.", "Wavevectors q are in the reciprocal axes of the conventional cell.", "The vibrations are calculated without spin–orbit coupling, which can shift them with such heavy atoms.", "The remaining notes are on the crystal's structure and ground state.", "Without spin–orbit coupling, the gap in r²SCAN of a compound of Pb, Bi or Po can be far wider than the real one, as it is in PbTe and Bi₂Te₃.", "With spin–orbit coupling a gap in r²SCAN is usually too narrow, so it needn't be nearer the real one than the gap without."], "caution": "Some of these results are doubtful; see the notes after them.", "structure": {"cell": {"a": 4.733, "c": 7.604}, "sites": [["Li", "1a", 0, 0, 0], ["Li", "2d", "1/3", "2/3", 0.1416], ["La", "1b", 0, 0, 0.5], ["Bi", "2d", "1/3", "2/3", 0.7563]], "relaxed_in": "r²SCAN", "starting_structure": "a measured one from the Crystallography Open Database"}, "values": {"conductivity_W_per_m_K": 1.5, "conductivity_by_axis_W_per_m_K": {"a": 1.6, "b": 1.6, "c": 1.3}, "isotopically_pure_conductivity_W_per_m_K": 1.5, "conductivity_in_100_nm_grains_W_per_m_K": 1.2, "conductivity_by_axis_within_one_100_nm_grain_W_per_m_K": {"a": 1.4, "b": 1.4, "c": 0.94}, "frequency_below_which_heat_is_carried_in_100_nm_grains_cm-1": {"50%": 43, "90%": 76}, "percent_of_heat_by_the_lowest_three_branches_in_100_nm_grains": 81, "lattice_thermal_diffusivity_mm2_per_s": 0.89, "isochoric_heat_capacity_MJ_per_m3_K": 1.65, "heat_carriers": {"median_free_path_nm": 18, "median_speed_km_per_s": 1.8, "median_lifetime_ps": 9.3, "percent_of_heat_capacity_that_carries_half_the_heat": 1.5}, "frequency_below_which_heat_is_carried_cm-1": {"50%": 39, "90%": 72}, "percent_of_heat_by_frequency_cm-1": {"0 to 20": 14, "20 to 30": 14, "30 to 40": 24, "40 to 50": 18, "50 to 60": 11, "60 to 70": 7, "70 to 80": 5, "80 to 90": 2, "over 90": 5}, "percent_of_heat_by_branch": {"1": 28, "2": 30, "3": 27, "4": 4, "5": 5, "6": 2, "7 to 18": 5}, "modes_that_carry_the_most_heat": [{"branch": 3, "at": "q = (0, 0, 1/9)", "equivalent_wavevectors": 2, "frequency_cm-1": 16, "speed_km_per_s": 3.3, "lifetime_ps": 72, "percent_of_heat": 2.9}, {"branch": 2, "at": "q = (0, 1/15, 1/9)", "equivalent_wavevectors": 6, "frequency_cm-1": 15, "speed_km_per_s": 2.1, "lifetime_ps": 46, "percent_of_heat": 2.0}, {"branch": 3, "at": "q = (1/15, 0, 0)", "equivalent_wavevectors": 6, "frequency_cm-1": 19, "speed_km_per_s": 3.6, "lifetime_ps": 13, "percent_of_heat": 1.9}, {"branch": 3, "at": "q = (1/15, 0, 1/9)", "equivalent_wavevectors": 6, "frequency_cm-1": 22, "speed_km_per_s": 3.0, "lifetime_ps": 21, "percent_of_heat": 1.8}, {"branch": 3, "at": "q = (1/15, 1/15, 1/9)", "equivalent_wavevectors": 12, "frequency_cm-1": 36, "speed_km_per_s": 3.2, "lifetime_ps": 11, "percent_of_heat": 1.8}, {"branch": 2, "at": "q = (1/15, 0, 0)", "equivalent_wavevectors": 6, "frequency_cm-1": 12, "speed_km_per_s": 2.4, "lifetime_ps": 23, "percent_of_heat": 1.5}, {"branch": 3, "at": "q = (1/15, 1/15, 0)", "equivalent_wavevectors": 6, "frequency_cm-1": 32, "speed_km_per_s": 3.2, "lifetime_ps": 16, "percent_of_heat": 1.4}, {"branch": 3, "at": "q = (2/15, 0, 0)", "equivalent_wavevectors": 6, "frequency_cm-1": 37, "speed_km_per_s": 3.2, "lifetime_ps": 16, "percent_of_heat": 1.2}], "heat_capacity_weighted_anharmonic_linewidth_percent_of_frequency": 7.4, "that_linewidth_without_four_phonon_scattering_percent": 2.4, "cubic_forces_at_classical_thermal_displacements_percent_of_harmonic": 29, "four_phonon_percent_of_heat_carrying_phonons_scattering": 37, "tunnelling_percent_of_conductivity": 8}, "ground_state": {"method": "r²SCAN", "program": "dft", "energy_above_hull_meV_per_atom": 0, "magnetic_order": "none"}, "notes_on_the_results": {"notes": ["The conductivity would be 85% higher without four-phonon scattering, and 1% higher in the relaxation-time approximation. The rise without four-phonon scattering is more than those collisions' share suggests, partly since it rests on modes with little other scattering, which are sampled coarsely.", "Our own correction for the longest sound waves, which phono3py's mesh samples poorly, gives 7% of the conductivity.", "The grains' walls are taken to scatter every phonon. The conductivity in grains includes 0.12 W/(m K) of tunnelling, which was calculated again with the walls' scattering added to the modes' widths. The values by axis within one grain include tunnelling.", "Tunnelling isn't calculated again for the mean values without four-phonon scattering and with one isotope of each element, but is held at 0.12 W/(m K).", "By the fitted force constants, the lowest optical mode at Γ is 63 cm⁻¹, moving the atoms mostly perpendicular to c, with 98% of its kinetic energy on Bi; and the lowest mode of the waves that double the cell, at A, is 34 cm⁻¹, moving the atoms mostly perpendicular to c, with 70% of its kinetic energy on Bi and 29% on La. Under 40 cm⁻¹ the fit can be off by tens of cm⁻¹, and can hide a weak instability. A mode can be low because its atoms are heavy, so these shares needn't show which atom is held most loosely.", "At 600 K its phonons are strongly damped. Heat then also shifts their frequencies, which is left out, and can change the value by a third or more.", "A separate calculation of its harmonic spectrum, by frozen waves, found no imaginary mode at its own wavevectors."]}, "run_times": {"this_property": ["Drawing of randomly displaced supercells: 1 s on 4 vCPUs (AMD EPYC).", "r²SCAN single point, 122 runs: from 6 s (18 atoms, 54 k-points) to 26 s (30 atoms, 48 k-points) on 16 vCPUs (AMD EPYC), summing to 30 min.", "r²SCAN single point, 6 runs (18 atoms, 3×3×3 k-mesh): 17 to 20 s each on 4 vCPUs (AMD EPYC), summing to 1.8 min.", "r²SCAN DFPT permittivity and Born charges with their ground state (6 atoms, 196 k-points, 2,025-point k-mesh for the density and further k-points of its own for the field's response): 79 s on 16 vCPUs (AMD EPYC).", "phono3py and FourPhonon, phonon Boltzmann transport with three-phonon scattering and randomly sampled four-phonon processes, after a fit of force constants to given forces (6 atoms, 2,025 three-phonon q-points): 2.2 min on 16 vCPUs (AMD EPYC).", "Together these used 9.0 vCPU-hours."]}}